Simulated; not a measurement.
{"formula": "LaMg2AuGa", "space_group": "I4mm", "property": "orbital make-up of the electronic states", "method": {"name": "r²SCAN, with Löwdin's projections of the states", "program": "our DFT code", "known_error": "In our tests on 61 crystals, our DFT code and VASP agreed within 0.05 eV on a centre and 1 point on a share nine times in ten, but another choice of orbitals often changes a share by 10 to 60% of itself, and typically moves a centre by 0.1 eV, or by 0.3 for an early metal's d and 0.7 for a metal's p."}, "notes": ["Our DFT code projects the states on free atoms' orbitals, made orthogonal by Löwdin's method, and our own script averages over energy, so counts and shares are approximate.", "A shell's centre is the mean energy of the middle 80% of its filled states, over all its element's atoms, and its marks are the means around their 10% and 90% points. Its count includes its share of the bonds, so a formally empty shell has one too.", "Energies are from the Fermi level, and states are counted down to −12 eV, or −17 for La 5d, Ga 4s and Ga 4p. A shell may have gaps between its marks, so its centre is a mean and needn't be a level. Weight in a distant band can pull a mark far out, and the centre too.", "Densities of states are of both spins, and are converged to about 5%, except beside narrow peaks and in dips. Those at the Fermi level are averaged over about 0.1 eV, so beside a steep edge they take in its tail.", "The rest of the states lies in shells that aren't named, such as most elements' outer s, or in no orbital, as between the atoms. Most metals' empty p shells aren't projected on, so their neighbours' counts and shares take in part of that weight.", "The d shell of La is wide enough to take in part of the neighbours' states, so its weight in the filled states and at the Fermi level can be too high.", "The f shell of La is empty in the free atom, so its count is mixed in from other states, and its weight in the filled states and at the Fermi level depends much on the projection.", "These states are calculated without spin–orbit coupling, which would split Au 5d."], "values": {"filled_shells": {"La 5d": {"electrons_per_atom": 2.2, "centre_eV": -1.81, "lower_mark_eV": -5.7, "upper_mark_eV": -0.2}, "La 4f": {"electrons_per_atom": 0.1, "centre_eV": -1.28, "lower_mark_eV": -4.7, "upper_mark_eV": -0.1}, "Au 5d": {"electrons_per_atom": 9.7, "centre_eV": -4.89, "lower_mark_eV": -5.3, "upper_mark_eV": -4.4}, "Ga 4s": {"electrons_per_atom": 1.4, "centre_eV": -6.1, "lower_mark_eV": -7.5, "upper_mark_eV": -2.5}, "Ga 4p": {"electrons_per_atom": 3.1, "centre_eV": -1.63, "lower_mark_eV": -4.6, "upper_mark_eV": -0.2}}, "states_at_the_fermi_level_per_eV_per_atom": 0.61, "mean_states_per_eV_per_atom_in_ranges_from_the_fermi_level": {"−1.5 to 0 eV": 0.58, "−0.3 to 0 eV": 0.75, "0 to 0.3 eV": 0.5, "0 to 1.5 eV": 0.47}, "shares_at_the_fermi_level_percent": {"La 5d": 37, "Ga 4p": 29, "La 4f": 4, "Au 5d": 3, "Ga 4s": 1, "the rest": 27}, "states_at_the_fermi_level_per_eV_per_atom_of_its_element": {"La 5d": 1.14, "La 4f": 0.11, "Au 5d": 0.078, "Ga 4s": 0.035, "Ga 4p": 0.87}}, "structure": {"cell": {"a": 4.424, "c": 11.771}, "sites": [["La", "2a", 0, 0, 0], ["Mg", "4b", 0, 0.5, 0.2414], ["Au", "2a", 0, 0, 0.3788], ["Ga", "2a", 0, 0, 0.5961]], "relaxed_in": "r²SCAN", "starting_structure": "a calculated one from the Open Quantum Materials Database"}, "ground_state": {"method": "r²SCAN", "program": "our DFT code", "energy_above_hull_meV_per_atom": 35, "magnetic_order": "none"}, "notes_on_the_results": {"notes": ["Within 1.5 eV of the Fermi level the density of states, per eV and atom and averaged over about 0.1 eV, is highest (0.84) at −0.30 eV. It stays above half of that from −1.18 to +0.68 eV. Within 1.5 eV of the Fermi level it is lowest (0.31) at +0.90 eV."]}, "run_times": {"this_property": ["Our DFT code, r²SCAN single point with density of states (5 atoms, 9×9×9 k-mesh, 16×16×16 k-mesh for the density of states): 60 s on 4 vCPUs (AMD EPYC)."]}}